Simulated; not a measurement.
{"formula": "PbNiTeO6", "space_group": "P-31c", "property": "orbital make-up of the electronic states", "method": {"name": "r²SCAN+U (U = 2.4 eV on Ni), with Löwdin's projections of the states", "program": "our DFT code", "known_error": "In our tests on eleven compounds of Cr to Ni, VASP's U, which acts on other orbitals than our DFT code's, gave the d states 1 to 9 points more of the valence edge, in one made the lowest empty state another band's, and moved the d states' centre up by up to 0.4 eV and the anion's p down by up to 0.6 in the five where those were compared, while another choice of orbitals often changes a share by 10 to 60% of itself."}, "notes": ["Our DFT code projects the states on free atoms' orbitals, made orthogonal by Löwdin's method, and our own script averages over energy, so counts and shares are approximate.", "A shell's centre is the mean energy of the middle 80% of its filled states, over all its element's atoms, and its marks are the means around their 10% and 90% points. Its count includes its share of the bonds, so a formally empty shell has one too.", "What a shell has below the lowest energy that is counted, as in the 2s bands of N, O and F, is left out, so its count can be short.", "Energies are from the valence-band top, and states are counted down to −12 eV, or −17 for Pb 6s and Te 5s. A shell may have gaps between its marks, so its centre is a mean and needn't be a level. Weight in a distant band can pull a mark far out, and the centre too.", "The U lowers the filled states of the shell that it acts on and raises the empty ones, so these figures depend on its size.", "The shares of the highest filled and the lowest empty state are means over any states that are degenerate with them. Those within 0.3 eV can differ, since a flatter band nearby can outweigh that state.", "The rest of the states lies in shells that aren't named, such as most elements' outer s, or in no orbital, as between the atoms. Most metals' empty p shells aren't projected on, so their neighbours' counts and shares take in part of that weight.", "These states are calculated without spin–orbit coupling, which would split Pb 6p and Te 5p.", "The remaining notes are on the crystal's structure and ground state.", "In our tests on oxides of divalent Mn or Ni, the gap in r²SCAN with a U was mostly too narrow, by up to 1.8 eV.", "r²SCAN+U can choose the wrong magnetic order, or give one to a crystal that really has none."], "structure": {"cell": {"a": 5.32, "c": 8.768}, "sites": [["Pb", "2c", "1/3", "2/3", 0.25], ["Ni", "2b", 0, 0, 0], ["Te", "2d", "2/3", "1/3", 0.25], ["O", "12i", 0.0334, 0.3608, 0.6269]], "relaxed_in": "r²SCAN+U (U = 2.4 eV on Ni)", "starting_structure": "a calculated one from the Alexandria database"}, "values": {"filled_shells": {"Pb 6s": {"electrons_per_atom": 0.9, "centre_eV": -7.28, "lower_mark_eV": -8.8, "upper_mark_eV": -5.8}, "Pb 6p": {"electrons_per_atom": 0.9, "centre_eV": -3.81, "lower_mark_eV": -5.9, "upper_mark_eV": -1.9}, "Ni 3d": {"electrons_per_atom": 8.2, "centre_eV": -2.76, "lower_mark_eV": -4.9, "upper_mark_eV": -1.2}, "Te 5s": {"electrons_per_atom": 0.7, "centre_eV": -9.65, "lower_mark_eV": -10.0, "upper_mark_eV": -8.2}, "Te 5p": {"electrons_per_atom": 1.2, "centre_eV": -5.38, "lower_mark_eV": -6.1, "upper_mark_eV": -3.2}, "O 2p": {"electrons_per_atom": 5.0, "centre_eV": -2.56, "lower_mark_eV": -6.1, "upper_mark_eV": -0.5}}, "shares_within_0.3_eV_of_the_valence_band_top_percent": {"O 2p": 92, "Ni 3d": 6, "the rest": 1}, "shares_within_0.3_eV_of_the_conduction_band_bottom_percent": {"O 2p": 30, "Pb 6s": 23, "Te 5s": 11, "the rest": 35}, "shares_of_the_highest_filled_state_percent": {"O 2p": 90, "Ni 3d": 9, "the rest": 1}, "shares_of_the_lowest_empty_state_percent": {"O 2p": 26, "Pb 6s": 23, "Te 5s": 11, "the rest": 39}}, "ground_state": {"method": "r²SCAN+U", "program": "our DFT code", "energy_above_hull_meV_per_atom": 86, "magnetic_order": "antiferromagnetic"}, "run_times": {"this_property": ["Our DFT code, r²SCAN+U single point with density of states (18 atoms, 108 k-points, 1,008-point k-mesh for the density of states, spin-polarised): 71 s on 16 vCPUs (Intel Xeon)."]}}